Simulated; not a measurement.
{"title": "HF breaking the Si–N back bond of (*N)₂SiF₂, with H₂O as the proton's relay, on amorphous Si₃N₄ with 4.3 NH₂ and 4.3 NH per nm² (after 1 HF), at site 1", "sort": "cleavage of a back bond", "process": "chemical etching, by neutral molecules or atoms in a vacuum, with no ions, light or solvent", "equation": "(*N)₂SiF₂ + HF(g) + H₂O(g) → (*N)SiF₃ + *NH + H₂O(g)", "notation": "A star marks an atom that is bound to the rest of the solid, a dot a dangling bond, and (g) one molecule or atom in the gas.", "surface": "amorphous Si₃N₄ with 4.3 NH₂ and 4.3 NH per nm². On the reacting Si atom, F took the place of NH₂. The surface had already been through (*N)₃SiF + HF(g) → (*N)₂SiF₂ + *NH. Each earlier step gave the lowest such product that a search found, whatever its barrier. The values are those of this slab's site 1 alone, and a glass's other sites can differ widely, even with the same formula.", "molecules": ["HF, hydrogen fluoride", "H₂O, water"], "series": [{"series": "A molecule breaks one of a surface atom's bonds (the etchant: HF; the surface: amorphous Si₃N₄ with 4.3 NH₂ and 4.3 NH per nm²; the site: 1; the bond: to *N (a back bond); the atom's end groups: F₂; the atom's bonds to the solid: 2; the earlier steps: 1 × HF)", "what_changes": "the proton's relay", "here": "H₂O"}, {"series": "A molecule breaks one of a surface atom's bonds (the etchant: HF; the proton's relay: H₂O; the atom's end groups: F₂; the atom's bonds to the solid: 2; the earlier steps: 1 × HF; the kind of bond: one to the solid)", "what_changes": "the surface and its site, and where an atom has unlike bonds the one that breaks", "here": "amorphous Si₃N₄ with 4.3 NH₂ and 4.3 NH per nm²; site 1; (*N)₂SiF₂; bond to *N (a back bond)"}, {"series": "A molecule breaks one of a surface atom's bonds (the etchant: HF; the proton's relay: H₂O; the surface: amorphous Si₃N₄ with 4.3 NH₂ and 4.3 NH per nm²; the site: 1; the atom's end groups at first: F; the kind of bond: one to the solid; the earlier steps' gas: HF)", "what_changes": "the number of earlier steps on that atom", "here": "1, (*N)₂SiF₂, bond to *N (a back bond)"}], "method": {"slab": "The slab was cut from a glass that learned NEP potentials quenched from the melt, and that r²SCAN+rVV10 relaxed to zero stress. Its lower part is held, and the cut bonds there are capped with H. The learned PET-MAD-S 1.6 annealed both the glass and the slab's top, and r²SCAN+rVV10 then chose among several forms. For this record DFT relaxed all but the 39 held atoms of the slab's 105 (Si₃₁N₄₅H₂₇F₂), in a periodic cell of 10.73 by 10.87 Å at 87° (1.16 nm²) that is 25 Å high. The cell's sides and the held atoms' places were set beforehand, with our DFT code, another plane-wave PAW code.", "dft": "Plane-wave PAW DFT in VASP 6.6.1, with a cutoff of 500 eV, the Γ point alone, Gaussian smearing of 0.01 eV and a dipole correction. Each gas is one molecule in a box, at the same cutoff. The PAW datasets are VASP's F_GW_new, H_GW, N_GW_new, O_GW_new and Si, whose projectors are applied in real space on slabs. Structures were converged on r²SCAN+rVV10's own forces, to 0.03 eV/Å unless a doubt says otherwise, by our optimiser, in which a learned potential only chooses the next point. Each energy is then a single point from a fresh start, with its total moment held at a whole number. Where a closed shell on a slab had orbitals that polarise easily, or a narrow gap, a start with opposed moments was tried too, and a triplet if that won, if the gap was narrow or, in r²SCAN+rVV10, if one atom had filled and empty levels close together. A molecule with a small gap was tried at other total moments. Other methods began from r²SCAN+rVV10's moments, and on a slab kept an open shell's total. The lowest state is given, and that search can miss a lower one. The values in HSE06-D3(BJ), rev-vdW-DF2 and RPBE are such single points on r²SCAN+rVV10's structures, and not those methods' own minima or saddles. RPBE has no dispersion term, so can put a state that dispersion binds, as it does a large adsorbed molecule, far too high. Short launches in RPBE start each run, seed its spins, and print the charges of r²SCAN+rVV10's orbitals, which they then hold still. Their energies and forces, of which VASP can warn, aren't used. HSE06's exact exchange is on VASP's coarser grid (PRECFOCK = Fast), which by an estimate puts about 1% of such cases off by 0.02 to 0.05 eV, or over 10% of a small value.", "search": "Paths were searched with the potential PET-MAD (PET-MAD-S 1.6, learned from r²SCAN without spin), with D3(BJ) added. From 2 choices of reacting atoms it relaxed 164 poses with the bonds half made, tried to climb from 14 of them to saddles, and drove the bonds from 16 other starts, and found 22 paths, repeats included. 2 of the lowest paths were then tried in DFT. Each saddle has a negative curvature in DFT, and was followed down on both sides. A lower path, or another reaction altogether, may exist. Any barrier between the gas and the path's start wasn't searched for in DFT. Beside those counts, a second search from 30 new starts, with another learned potential, offered DFT one further path. The lowest product was also sought by a second search, from new starts. Adsorbed forms were then sought again, by 350 relaxations on PET-MAD, this time also keeping those in which a proton passes to a base. Some began on the nearby NH₂ groups, which was only tried for hydrogen halides. DFT relaxed 3 of the new forms, which gave the adsorbed complex. ", "zero_point_terms": "They are harmonic, from the vibrations of 15 atoms at and around the reacting bonds, with all the others held. DFT's are from central differences of 0.03 Å, which soften the turning of an X–H, so that a free H₂'s or HF's reads up to about 200i cm⁻¹. "}, "known_errors": ["Where 17 saddles from the same search were set against experiments, mostly for small molecules on silicon and metals, r²SCAN+rVV10's energy from the gas was off by 0.38 eV on average (70% of their mean size), and too low in 16. Against seven measured activation energies of eliminations from silanes, halodisilanes and germanes in the gas, r²SCAN+rVV10 with zero-point terms was off by 0.18 eV on average (8%), and missed our mark on the changes between like reactions (0.28 eV off, or about 100% of their mean size). On those molecules ωB97M-V (7%) and CCSD(T) (5%) met our marks. The highest step of one atom's removal didn't predict the measured activation energies of eight whole etches of Si and SiO₂, and missed our mark. Three of those, all by halogens or their atoms, had a stage for which no path to a stable product was found, and the other five were off by 0.8 eV on average (about 80%). These checks, and any counts of repeated searches, are from calculations in our DFT code, another code. The quickest 26 of 28 steps that were searched afresh in both codes had the same sort of outcome, though in one a search found only a part of the path. Their r²SCAN+rVV10 barriers and other energies differed by a mean 0.018 eV (under 2%), and by at most 0.05 eV but for two reaction energies (0.13 and 0.28 eV), whose searches probably found different products. The other 2 weren't compared.", "In a random 44 steps with a whole barrier, a harder search from another seed moved that by a mean 0.04 eV (3%), and lowered no highest saddle by over 0.05 eV, but in two it found only a barrier 0.3 or 0.5 eV (5 or 48%) higher. Of eight with a partial or stray path, it lowered one by 1.05 eV (75% of those barriers' mean). Of 11 with no barrier, it gave a saddle in one. ", "Energies are electronic ones, extrapolated to no smearing, with no zero-point, thermal or entropy terms and no spin–orbit coupling. They hold for this slab and coverage, and the slab's size wasn't varied for this case.", "A lower adsorbed form may still lie nearby. ", "A surface that earlier steps prepared may not be in its lowest form. "], "doubts": ["This is one patch of 1.2 nm² of one glass, whose sites differ from each other and from other patches'. Its top has tetrahedra that share an edge, which may be unusually reactive."], "reacting_bonds": {"mechanism_searched": "The reacting Si atom gains F, and the N atom from which it parts gains H. The proton goes by way of H₂O, which takes it and gives up one of its own.", "site_and_mechanism": "by a relay", "bonds_to_form": ["Si71–F106", "O108–H107", "N66–H109"], "bonds_to_break": ["F106–H107", "O108–H109", "Si71–N66"]}, "outcome": "Three saddles were found on the path. On the way other bonds change, and later change back (in intermediate 1, N97–H110 formed, and O108–H110 parted). A proton is held on the way by the surface's own N, so the surface helps this path as a base or a relay would. ", "values": [{"quantity": "barrier", "definition": "The energy of saddle 1 less that of the adsorbed complex. It's the path's largest rise from a minimum to a later saddle. The path itself starts 0.37 eV above the latter, and no barrier between those two was calculated.", "eV": {"r²SCAN+rVV10": 1.13, "HSE06-D3(BJ)": 1.25, "rev-vdW-DF2": 1.11, "RPBE": 1.22}, "agreement": "The slab's 3 methods with dispersion span 0.14 eV, or 12% of r²SCAN+rVV10's value.", "zero_point_term_to_add_eV": {"r²SCAN+rVV10": -0.06}}, {"quantity": "saddle's energy from the gas", "definition": "The energy of saddle 1 less that of the reactants apart. It's negative where the saddle lies below the gas's level.", "eV": {"r²SCAN+rVV10": -0.33, "HSE06-D3(BJ)": -0.05, "rev-vdW-DF2": -0.24, "RPBE": 0.68}, "agreement": "The slab's 3 methods with dispersion agree on the sign, and span 0.28 eV, or 85% of r²SCAN+rVV10's value. RPBE, without dispersion, has the opposite sign to r²SCAN+rVV10.", "zero_point_term_to_add_eV": {"r²SCAN+rVV10": 0.16}}, {"quantity": "reverse barrier", "definition": "The energy of saddle 1 less that of the path's end. It's the largest such rise on the way back from the path's end.", "eV": {"r²SCAN+rVV10": 1.44, "HSE06-D3(BJ)": 1.56, "rev-vdW-DF2": 1.3, "RPBE": 1.88}, "agreement": "The slab's 3 methods with dispersion span 0.26 eV, or 18% of r²SCAN+rVV10's value.", "zero_point_term_to_add_eV": {"r²SCAN+rVV10": -0.05}}, {"quantity": "adsorption energy", "definition": "The energy of the adsorbed complex less that of the reactants apart. It's negative where the gas binds, and includes a proton's move to a base. Only places near the reacting sites were searched.", "eV": {"r²SCAN+rVV10": -1.46, "HSE06-D3(BJ)": -1.3, "rev-vdW-DF2": -1.34, "RPBE": -0.55}, "agreement": "The slab's 3 methods with dispersion agree on the sign, and span 0.16 eV, or 11% of r²SCAN+rVV10's value. RPBE, without dispersion, has the same sign as r²SCAN+rVV10.", "zero_point_term_to_add_eV": {"r²SCAN+rVV10": 0.22}}, {"quantity": "reaction energy", "definition": "The energy of the products apart less that of the reactants apart. It's negative where the step releases energy. The surface after was relaxed from this path's end, and may not be in its lowest form.", "eV": {"r²SCAN+rVV10": -1.49, "HSE06-D3(BJ)": -1.38, "rev-vdW-DF2": -1.33, "RPBE": -1.24}, "agreement": "The slab's 3 methods with dispersion agree on the sign, and span 0.16 eV, or 11% of r²SCAN+rVV10's value. RPBE, without dispersion, has the same sign as r²SCAN+rVV10.", "zero_point_term_to_add_eV": {"r²SCAN+rVV10": 0.12}}, {"quantity": "reaction energy before anything leaves", "definition": "The energy of the path's end less that of the reactants apart.", "eV": {"r²SCAN+rVV10": -1.77, "HSE06-D3(BJ)": -1.61, "rev-vdW-DF2": -1.54, "RPBE": -1.2}, "agreement": "The slab's 3 methods with dispersion agree on the sign, and span 0.23 eV, or 13% of r²SCAN+rVV10's value. RPBE, without dispersion, has the same sign as r²SCAN+rVV10.", "zero_point_term_to_add_eV": {"r²SCAN+rVV10": 0.22}}, {"quantity": "desorption energy of what leaves", "definition": "The energy of the products apart less that of the path's end. It includes the surface's relaxation afterwards, and no barrier to it was searched for.", "eV": {"r²SCAN+rVV10": 0.28, "HSE06-D3(BJ)": 0.23, "rev-vdW-DF2": 0.21, "RPBE": -0.04}, "agreement": "The slab's 3 methods with dispersion agree on the sign, and span 0.07 eV, or 25% of r²SCAN+rVV10's value. RPBE, without dispersion, has the opposite sign to r²SCAN+rVV10.", "zero_point_term_to_add_eV": {"r²SCAN+rVV10": -0.1}}], "rate_constants": {"about": "log₁₀ of rates in s⁻¹ over one saddle at one site, by harmonic transition-state theory. Each takes its method's energies, and r²SCAN+rVV10's quantum vibrations of the atoms that the zero-point terms cover, with those under 50 cm⁻¹ raised to that. The spread is that of the methods with dispersion. It isn't the whole error, since tunnelling, other paths, anharmonic motion and the other atoms' entropy are left out. None is given where a barrier is too low for the theory, or from a molecule that the method binds by under 3kT. They haven't been checked against measurements, and aren't rates of growth or etching.", "tables": [{"of": "From the adsorbed complex over saddle 1. ", "rates": [{"celsius": 25, "log10_per_second": {"r²SCAN+rVV10": -6.2, "HSE06-D3(BJ)": -8.2, "rev-vdW-DF2": -5.8, "RPBE": -7.8}, "spread_in_decades": 2.4}, {"celsius": 250, "log10_per_second": {"r²SCAN+rVV10": 1.2, "HSE06-D3(BJ)": 0.1, "rev-vdW-DF2": 1.5, "RPBE": 0.3}, "spread_in_decades": 1.4}, {"celsius": 600, "log10_per_second": {"r²SCAN+rVV10": 5.1, "HSE06-D3(BJ)": 4.5, "rev-vdW-DF2": 5.3, "RPBE": 4.6}, "spread_in_decades": 0.8}]}, {"of": "Backwards from the path's end over saddle 1. The molecule can desorb instead, so this doesn't rank gases by how readily they react.", "rates": [{"celsius": 25, "log10_per_second": {"r²SCAN+rVV10": -12.7, "HSE06-D3(BJ)": -14.6, "rev-vdW-DF2": -10.3, "RPBE": null}, "spread_in_decades": 4.3}, {"celsius": 250, "log10_per_second": {"r²SCAN+rVV10": -3.0, "HSE06-D3(BJ)": null, "rev-vdW-DF2": null, "RPBE": null}}]}]}, "notes": ["In the adsorbed complex a proton is already shared or has passed to a base, and no other bond has changed. That is the lowest state found before the highest saddle.", "Where two minima follow each other on the path, the saddle between them wasn't located. They can differ in conformation or in bonding.", "No saddle was located between intermediate 2 and intermediate 3. But a chain of 19 DFT points joins them, in steps of at most 0.45 Å for an atom and 0.15 Å for a bond, and in r²SCAN+rVV10 its top lies at -0.87 eV, against -0.33 eV for saddle 1.", "A separate search over sites and conformers found no product of this equation alone that lies more than 0.05 eV below this path's."], "states": {"about": "All of these are r²SCAN+rVV10's, unless a key names another method. An atom's number is its place in the cell, and a bonded neighbour is any atom within about 1.3 times the sum of the covalent radii, which at a saddle can be a mere contact. Energies count from the surface before the step, with any arriving gas far away. An imaginary wavenumber is from DFT's curvature along a direction that the optimiser's model gave, so its size is roughly a lower limit. Stiff vibrations are the harmonic ones above 1300 cm⁻¹, of the atoms around the reacting bonds alone. A slab's gap and edges are those of the whole thin slab at its k-points, surface states and underside included, so they aren't the material's own. Where a molecule has no bound empty level, its LUMO is a state of its box. The dipole is the whole cell's, and is positive where its positive end is on top. Bader's charges are from VASP's smooth valence density, in basins that critic2 found, and in tests lay up to 0.23 e from those of our DFT code (about 6% of Si's, and 10% of H's). ", "in_order": [{"state": "the surface before the step", "is": "a minimum", "lengths_Å": {"Si71–N66": 1.73}, "stiff_vibrations_per_cm": [1574, 3495, 3582], "bonded_neighbours_Å": {"N66": "Si71 1.73, Si51 1.75, Si63 1.76", "Si71": "F104 1.59, F103 1.60, N70 1.71, N66 1.73"}, "bader_charges_e": {"N66": -2.31, "Si71": 3.19}, "gap_eV": {"r²SCAN+rVV10": 3.9, "HSE06-D3(BJ)": 4.6}, "band_edges_from_the_vacuum_eV": {"r²SCAN+rVV10": {"highest_filled": -5.0, "lowest_empty": -1.09}, "HSE06-D3(BJ)": {"highest_filled": -5.65, "lowest_empty": -1.05}}, "dipole_e_Å": 0.17}, {"state": "the first arriving gas", "is": "a molecule of HF", "lengths_Å": {"F106–H107": 0.92}, "stiff_vibrations_per_cm": [4055], "bonded_neighbours_Å": {"F106": "H107 0.92", "H107": "F106 0.92"}, "bader_charges_e": {"F106": -0.77, "H107": 0.77}, "homo_lumo_gap_eV": {"r²SCAN+rVV10": 9.72, "HSE06-D3(BJ)": 10.73}}, {"state": "the second arriving gas", "is": "a molecule of H₂O", "lengths_Å": {"O108–H109": 0.96}, "stiff_vibrations_per_cm": [1629, 3778, 3882], "bonded_neighbours_Å": {"O108": "H109 0.96, H110 0.96", "H109": "O108 0.96"}, "bader_charges_e": {"O108": -1.25, "H109": 0.62}, "homo_lumo_gap_eV": {"r²SCAN+rVV10": 7.19, "HSE06-D3(BJ)": 7.95}}, {"state": "the adsorbed complex", "is": "a minimum off the path, the lowest that was found before the step's heavy atoms react, which may lie at another site", "energy_eV": -1.46, "lengths_Å": {"O108–H107": 3.45, "F106–H107": 2.88, "O108–H109": 0.96, "H107–N91": 1.03, "F106–H92": 1.26}, "stiff_vibrations_per_cm": [1577, 1668, 3254, 3263, 3500, 3588, 3812], "bonded_neighbours_Å": {"N91": "H93 1.02, H107 1.03, H92 1.17, Si61 1.81", "H92": "N91 1.17, F106 1.26", "F106": "H92 1.26", "H107": "N91 1.03", "O108": "H109 0.96, H110 0.99", "H109": "O108 0.96"}, "bader_charges_e": {"N91": -1.6, "H92": 0.62, "F106": -0.8, "H107": 0.5, "O108": -1.29, "H109": 0.62, "sum over the atoms from the gas": -0.33}, "gap_eV": {"r²SCAN+rVV10": 3.99, "HSE06-D3(BJ)": 4.82}, "dipole_e_Å": -0.06, "other_bonds_since_the_reactants": "N91–H107 and H92–F106 formed"}, {"state": "the path's start", "is": "a minimum", "energy_eV": -1.09, "lengths_Å": {"Si71–F106": 4.53, "O108–H107": 1.62, "N66–H109": 3.61, "F106–H107": 0.96, "O108–H109": 0.98, "Si71–N66": 1.73}}, {"state": "saddle 1", "is": "a saddle", "energy_eV": -0.33, "lengths_Å": {"Si71–F106": 2.06, "O108–H107": 1.18, "N66–H109": 3.1, "F106–H107": 1.18, "O108–H109": 0.98, "Si71–N66": 1.78}, "angles_deg": {"H107–F106–Si71": 104, "N66–Si71–F106": 90, "F106–H107–O108": 164, "H109–O108–H107": 108, "O108–H109–N66": 91, "Si71–N66–H109": 83}, "imaginary_wavenumber_per_cm": 292, "stiff_vibrations_per_cm": [1457, 1557, 1618, 1680, 2463, 3441, 3457, 3534], "bonded_neighbours_Å": {"N66": "Si51 1.77, Si63 1.78, Si71 1.78", "Si71": "F104 1.61, F103 1.63, F106 2.06, N70 1.77, N66 1.78", "F106": "H107 1.18, Si71 2.06", "H107": "F106 1.18, O108 1.18", "O108": "H109 0.98, H110 1.05, H107 1.18", "H109": "O108 0.98"}, "bader_charges_e": {"N66": -2.29, "Si71": 3.2, "F106": -0.8, "H107": 0.69, "O108": -1.31, "H109": 0.66}, "gap_eV": {"r²SCAN+rVV10": 3.88, "HSE06-D3(BJ)": 4.61}, "dipole_e_Å": 0.06}, {"state": "intermediate 1", "is": "a minimum", "energy_eV": -1.04, "lengths_Å": {"Si71–F106": 1.74, "O108–H107": 0.97, "N66–H109": 3.39, "F106–H107": 2.19, "O108–H109": 0.98, "Si71–N66": 1.82}, "other_bonds_since_the_reactants": "N97–H110 formed, and O108–H110 parted"}, {"state": "saddle 2", "is": "a saddle", "energy_eV": -0.65, "lengths_Å": {"Si71–F106": 1.63, "O108–H107": 0.96, "N66–H109": 3.51, "F106–H107": 4.87, "O108–H109": 0.98, "Si71–N66": 2.28}, "angles_deg": {"H107–F106–Si71": 70, "N66–Si71–F106": 80, "F106–H107–O108": 80, "H109–O108–H107": 104, "O108–H109–N66": 102, "Si71–N66–H109": 88}, "bonded_neighbours_Å": {"N66": "Si63 1.68, Si51 1.70, Si71 2.28", "Si71": "F103 1.61, F106 1.63, F104 1.63, N70 1.72, N66 2.28", "F106": "Si71 1.63", "H107": "O108 0.96", "O108": "H107 0.96, H109 0.98", "H109": "O108 0.98"}, "bader_charges_e": {"N66": -2.21, "Si71": 3.21, "F106": -0.87, "H107": 0.64, "O108": -1.3, "H109": 0.66}, "gap_eV": {"r²SCAN+rVV10": 3.63, "HSE06-D3(BJ)": 4.25}, "dipole_e_Å": 0.3, "other_bonds_since_the_reactants": "N97–H110 formed, and O108–H110 parted"}, {"state": "intermediate 2", "is": "a minimum", "energy_eV": -0.96, "lengths_Å": {"Si71–F106": 1.58, "O108–H107": 0.96, "N66–H109": 3.64, "F106–H107": 5.18, "O108–H109": 0.99, "Si71–N66": 3.24}, "other_bonds_since_the_reactants": "N97–H110 formed, and O108–H110 parted"}, {"state": "intermediate 3", "is": "a minimum", "energy_eV": -1.1, "lengths_Å": {"Si71–F106": 1.58, "O108–H107": 0.96, "N66–H109": 1.69, "F106–H107": 2.63, "O108–H109": 1.02, "Si71–N66": 3.64}, "other_bonds_since_the_reactants": "N97–H110 formed, and O108–H110 parted"}, {"state": "saddle 3", "is": "a saddle", "energy_eV": -0.98, "lengths_Å": {"Si71–F106": 1.58, "O108–H107": 0.96, "N66–H109": 1.28, "F106–H107": 2.56, "O108–H109": 1.25, "Si71–N66": 3.66}, "angles_deg": {"H107–F106–Si71": 92, "N66–Si71–F106": 64, "F106–H107–O108": 118, "H109–O108–H107": 110, "O108–H109–N66": 166, "Si71–N66–H109": 61}, "imaginary_wavenumber_per_cm": 869, "bonded_neighbours_Å": {"N66": "H109 1.28, Si63 1.68, Si51 1.71", "Si71": "F103 1.58, F104 1.58, F106 1.58, N70 1.66", "F106": "Si71 1.58", "H107": "O108 0.96", "O108": "H107 0.96, H109 1.25", "H109": "O108 1.25, N66 1.28"}, "bader_charges_e": {"N66": -2.13, "Si71": 3.24, "F106": -0.85, "H107": 0.61, "O108": -1.29, "H109": 0.56}, "gap_eV": {"r²SCAN+rVV10": 3.88, "HSE06-D3(BJ)": 4.56}, "dipole_e_Å": 0.12, "other_bonds_since_the_reactants": "N97–H110 formed, and O108–H110 parted"}, {"state": "the path's end", "is": "a minimum", "energy_eV": -1.77, "lengths_Å": {"Si71–F106": 1.59, "O108–H107": 0.96, "N66–H109": 1.02, "F106–H107": 2.64, "O108–H109": 2.19, "Si71–N66": 3.73}, "stiff_vibrations_per_cm": [1582, 1649, 3320, 3439, 3447, 3532, 3830], "bonded_neighbours_Å": {"N66": "H109 1.02, Si63 1.73, Si51 1.73", "Si71": "F104 1.58, F103 1.58, F106 1.59, N70 1.66", "F106": "Si71 1.59", "H107": "O108 0.96", "O108": "H107 0.96, H110 0.99", "H109": "N66 1.02"}, "bader_charges_e": {"N66": -2.01, "Si71": 3.24, "F106": -0.85, "H107": 0.63, "O108": -1.33, "H109": 0.47}, "gap_eV": {"r²SCAN+rVV10": 3.89, "HSE06-D3(BJ)": 4.6}, "dipole_e_Å": 0.15}, {"state": "the surface after the step", "is": "a minimum", "lengths_Å": {"Si71–F106": 1.58, "N66–H109": 1.02, "Si71–N66": 3.35}, "stiff_vibrations_per_cm": [1556, 3338, 3504, 3596], "bonded_neighbours_Å": {"N66": "H109 1.02, Si63 1.72, Si51 1.72", "Si71": "F104 1.58, F106 1.58, F103 1.58, N70 1.67", "F106": "Si71 1.58", "H109": "N66 1.02"}, "bader_charges_e": {"N66": -2.02, "Si71": 3.25, "F106": -0.85, "H109": 0.47}, "gap_eV": {"r²SCAN+rVV10": 3.96, "HSE06-D3(BJ)": 4.64}, "band_edges_from_the_vacuum_eV": {"r²SCAN+rVV10": {"highest_filled": -5.13, "lowest_empty": -1.17}, "HSE06-D3(BJ)": {"highest_filled": -5.78, "lowest_empty": -1.14}}, "dipole_e_Å": 0.1}, {"state": "the leaving gas", "is": "a molecule of H₂O", "lengths_Å": {"O108–H107": 0.96}, "stiff_vibrations_per_cm": [1636, 3784, 3887], "bonded_neighbours_Å": {"H107": "O108 0.96", "O108": "H110 0.96, H107 0.96"}, "bader_charges_e": {"H107": 0.63, "O108": -1.24}, "homo_lumo_gap_eV": {"r²SCAN+rVV10": 7.19, "HSE06-D3(BJ)": 7.96}}]}, "structures": {"about": "Positions in Å of the reacting groups and the atoms that hold them, with the vacuum along +z. The minima and saddles are r²SCAN+rVV10's. The slab is periodic in its plane, so two bonded atoms may be printed a cell apart.", "the path's start": "Si51 3.70 2.44 11.58; Si63 1.48 4.20 12.42; N66 2.33 2.67 12.64; N70 2.63 -0.12 13.43; Si71 2.26 1.49 13.90; N97 1.63 4.94 13.98; F103 3.35 1.91 14.99; F104 0.89 1.59 14.69; F106 3.07 4.95 16.69; H107 3.71 5.11 15.99; O108 4.46 5.35 14.59; H109 4.92 4.53 14.33; H110 3.59 5.32 14.13", "saddle 1": "Si51 3.67 2.45 11.62; Si63 1.48 4.22 12.43; N66 2.34 2.70 12.75; N70 2.63 -0.11 13.41; Si71 2.29 1.50 14.07; N97 1.61 5.18 13.91; F103 3.67 1.54 14.93; F104 0.83 1.17 14.66; F106 1.99 3.03 15.42; H107 2.99 3.66 15.36; O108 3.80 4.47 15.08; H109 4.49 4.04 14.53; H110 3.10 4.96 14.47", "saddle 2": "Si51 3.65 2.46 11.63; Si63 1.48 4.09 12.29; N66 2.31 2.67 12.65; N70 2.63 -0.13 13.45; Si71 2.27 1.24 14.42; N97 1.59 5.02 13.94; F103 3.52 2.12 14.93; F104 2.08 0.45 15.84; F106 0.83 1.98 14.61; H107 4.47 5.07 15.59; O108 4.42 5.18 14.64; H109 4.90 4.39 14.29; H110 2.60 5.11 14.18", "saddle 3": "Si51 3.62 2.47 11.65; Si63 1.44 4.22 12.27; N66 2.29 2.83 12.66; N70 2.68 -0.38 13.53; Si71 2.59 0.12 15.11; N97 1.47 5.14 13.92; F103 3.94 0.79 15.58; F104 2.31 -1.06 16.12; F106 1.46 1.19 15.41; H107 3.18 3.08 15.58; O108 3.34 3.61 14.80; H109 2.82 3.08 13.80; H110 2.25 4.62 14.51", "the path's end": "Si51 3.66 2.45 11.62; Si63 1.42 4.29 12.36; N66 2.27 2.80 12.59; N70 2.68 -0.38 13.54; Si71 2.65 0.09 15.13; N97 1.44 5.05 13.95; F103 4.04 0.71 15.57; F104 2.34 -1.09 16.13; F106 1.58 1.21 15.45; H107 3.25 3.15 16.09; O108 3.50 3.64 15.31; H109 2.50 2.72 13.59; H110 2.70 4.14 15.03"}, "run_times": ["r²SCAN+rVV10 relaxation in VASP, with the learned potential PET-MAD choosing the steps (103 atoms): 862 s on 16 vCPUs (AMD EPYC).", "r²SCAN+rVV10 single point in VASP, after a rough start in RPBE, 37 runs (103 to 110 atoms): 166 to 323 s each on 32 vCPUs (AMD EPYC, Intel Xeon).", "search for the lowest product with the learned potential PET-MAD and D3(BJ), 3 runs (105 to 110 atoms): 610 to 853 s each on 16 vCPUs (AMD EPYC).", "r²SCAN+rVV10 relaxation in VASP, with the learned potential PET-MAD choosing the steps, 25 runs (103 to 110 atoms): 170 to 1,918 s each on 32 vCPUs (AMD EPYC, Intel Xeon).", "r²SCAN+rVV10 relaxation of a molecule in VASP, with the learned potential PET-MAD choosing the steps, 4 runs (2 to 3 atoms): 64 to 112 s each on 8 vCPUs (AMD EPYC).", "r²SCAN+rVV10 single point of a molecule in VASP, after a rough start in RPBE, 4 runs (2 to 3 atoms): 74 to 102 s each on 8 vCPUs (AMD EPYC, Intel Xeon).", "relaxations with the learned potential PET-MAD and D3(BJ) (105 atoms): 538 s on 8 vCPUs (AMD EPYC).", "search for the step's paths with the learned potential PET-MAD and D3(BJ) (110 atoms): 6,906 s on 16 vCPUs (AMD EPYC).", "starts for a second search with the learned potential PET-MAD and D3(BJ) (110 atoms): 335 s on 8 vCPUs (AMD EPYC).", "searches for saddles and their ends with a learned potential, and not DFT (110 atoms): 193 s on one shared H100.", "single points on a second search's paths with the learned potential PET-MAD and D3(BJ) (110 atoms): 139 s on 4 vCPUs (Intel Xeon).", "r²SCAN+rVV10 search for saddles and their ends in VASP, with the learned potential PET-MAD choosing the steps (110 atoms): 7,606 s on 32 vCPUs (AMD EPYC).", "first guesses at the step's saddles with the learned potential PET-MAD and D3(BJ) (107 atoms): 329 s on 16 vCPUs (AMD EPYC).", "relaxations with a learned potential, and not DFT (107 atoms): 31 s on one shared H100.", "checks of the proposed structures with the learned potential PET-MAD and D3(BJ) (107 atoms): 34 s on 8 vCPUs (AMD EPYC).", "rev-vdW-DF2 single point in VASP, after a rough start in RPBE, 13 runs (105 to 110 atoms): 109 to 170 s each on 16 vCPUs (AMD EPYC, Intel Xeon).", "RPBE single point in VASP, after a rough start in RPBE, 13 runs (105 to 110 atoms): 85 to 163 s each on 16 vCPUs (AMD EPYC, Intel Xeon).", "HSE06-D3(BJ) single point in VASP, after a rough start in RPBE, 13 runs (105 to 110 atoms): 151 to 717 s each on 32 vCPUs (AMD EPYC, Intel Xeon).", "rev-vdW-DF2 single point of a molecule in VASP, after a rough start in RPBE, 4 runs (2 to 3 atoms): 29 to 40 s each on 8 vCPUs (AMD EPYC, Intel Xeon).", "RPBE single point of a molecule in VASP, after a rough start in RPBE, 4 runs (2 to 3 atoms): 15 to 21 s each on 8 vCPUs (AMD EPYC, Intel Xeon).", "HSE06-D3(BJ) single point of a molecule in VASP, after a rough start in RPBE, 4 runs (2 to 3 atoms): 19 to 30 s each on 8 vCPUs (AMD EPYC, Intel Xeon).", "r²SCAN+rVV10 force constants by finite differences in VASP, 14 runs (105 to 110 atoms): 2,090 to 5,818 s each on 32 vCPUs (AMD EPYC, Intel Xeon).", "r²SCAN+rVV10 force constants by finite differences in VASP, 4 runs (2 to 3 atoms): 263 to 500 s each on 8 vCPUs (AMD EPYC, Intel Xeon).", "search for adsorbed complexes with the learned potential PET-MAD and D3(BJ), 6 runs (110 atoms): 582 to 1,174 s each on 16 vCPUs (AMD EPYC, Intel Xeon).", "r²SCAN+rVV10 search for a saddle and its ends in VASP, with the learned potential PET-MAD choosing the steps, 3 runs (110 atoms): 735 to 814 s each on 32 vCPUs (AMD EPYC).", "r²SCAN+rVV10 chain of points between two minima in VASP, with the learned potential PET-MAD choosing the steps (110 atoms): 1,013 s on 32 vCPUs (AMD EPYC)."]}